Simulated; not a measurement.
{"formula": "Sr2InTaO6", "space_group": "C2/m", "property": "surface energy and band edges", "of": {"face": "(1 1 -1)", "terminations": ["Sr2O2, with O at 1.73 Å beneath it as cut", "O, with InTaO2 at 0.31 Å beneath it as cut"]}, "method": {"name": "r²SCAN on a slab, with HSE06 for the band edges that are marked so", "program": "dft", "known_error": "In our tests on ten faces, ionisation energies were on average 0.4 eV off in HSE06 and 0.8 in r²SCAN, and up to 1.1 and 1.7 too low (MgO), and seven faces' affinities 0.3 and 0.4 eV off on average, and up to 0.9 and 1.2; the surface energy is untested."}, "notes": ["The band edges are the crystal's own, and leave out the face's states in the gap, which either side may hold.", "The cut breaks 21.2 Sr–O (2.50 to 3.16 Å), 3.0 In–O (2.15 Å) and 3.0 Ta–O (1.98 Å) bonds per nm², for the two new faces together.", "The slab's two sides differ, so its energy and stress are their means, and any pair of numbers is in the order of the terminations.", "The slab is bare and stoichiometric. A learned potential (PET-OMat) chose its cut and starting positions, from which r²SCAN relaxed it, with its middle held. A reconstruction may have been missed.", "The values leave out spin–orbit coupling.", "The remaining notes are on the crystal's structure and ground state.", "In a wide-gap oxide of Ti, V, Nb, Ta, Mo or W, the gap in r²SCAN is typically 0 to 15% below the measured edge of absorption, by our tests."], "caution": "Some of these results are doubtful; see the notes after them.", "values": {"mean_surface_energy_J_per_m2": 1.24, "ionisation_energy_eV": [4.57, 6.21], "electron_affinity_eV": [-0.11, 1.53], "ionisation_energy_hse06_eV": [5.27, 6.85], "electron_affinity_hse06_eV": [-0.48, 1.1], "filled_surface_states_above_valence_top_eV": 0.6, "empty_surface_states_below_conduction_bottom_eV": 0.83, "mean_tensile_surface_stress_averaged_over_directions_N_per_m": 1.5, "outer_atoms_move_out_from_slab_middle_A": [{"O": 0.01, "Sr": -0.17}, {"O": 0.03}]}, "structure": {"cell": {"a": 9.923, "b": 5.746, "c": 5.785, "beta": 125.39}, "sites": [["Sr", "4i", 0.2495, 0, 0.7412], ["In", "2a", 0, 0, 0], ["Ta", "2d", 0, 0.5, 0.5], ["O", "4i", 0.261, 0, 0.1848], ["O", "8j", 0.0415, 0.2585, 0.3029]], "relaxed_in": "r²SCAN", "starting_structure": "a calculated one from the Materials Project", "slab": {"atoms": 50, "thickness_A": 20.4, "surface_cell": {"a": 5.73, "b": 5.75, "gamma": 90.5}}}, "ground_state": {"method": "r²SCAN", "program": "dft", "energy_above_hull_meV_per_atom": 0, "magnetic_order": "none"}, "notes_on_the_results": {"notes": ["Those differ slightly, which adds to the error of any difference between the runs, and can by itself fail a check.", "The lowest of the face's empty states lies only 0.72 eV under the lower of the two vacuum levels. If it's on that side, it may reach well outside the face.", "Another cut of this face gives 1.29 J/m², as the mean of its two sides."]}, "run_times": {"this_property": ["The learned potential PET-OMat, first guess at the structure, which DFT may not use (10 atoms): 9 s on 4 vCPUs (Intel Xeon).", "The learned potential PET-OMat, screening and relaxations of candidate slabs, 3 runs (at most 128 atoms): from 83 s (1 face) to 16 min (12 faces) on 16 vCPUs (AMD EPYC), summing to 22 min.", "r²SCAN relaxation in a fixed cell, 11 runs (cell with vacuum): from 19 s (30 atoms, 9 k-points, 4 steps) to 11 min (100 atoms, 28 k-points, 7 steps) on 16 vCPUs (AMD EPYC), summing to 20 min.", "r²SCAN single point, 20 runs: from 9 s (20 atoms, 72 k-points) to 11 min (100 atoms, 60 k-points, cell with vacuum) on 16 vCPUs, summing to 37 min.", "r²SCAN single point, 4 runs: from 10 s (10 atoms, 96 k-points) to 41 s (30 atoms, 9 k-points, cell with vacuum) on 4 vCPUs (AMD EPYC), summing to 78 s.", "r²SCAN single point with band energies, 4 runs (cell with vacuum): from 65 s (60 atoms, 12 k-points, bands at 29 k-points) to 3.3 min (100 atoms, 8 k-points, bands at 22 k-points) on 16 vCPUs (AMD EPYC), summing to 7.8 min.", "r²SCAN single point with band energies, 2 runs (10 atoms, bands at 1 k-point): 7 s (48 k-points) and 7 s (60 k-points) on 4 vCPUs (AMD EPYC).", "HSE06 single point with band energies (10 atoms, 48 k-points, bands at 4 k-points): 13 s on 16 vCPUs (AMD EPYC).", "HSE06 single point, 4 runs (cell with vacuum): from 5.1 min (30 atoms, 9 k-points) to 1.9 h (60 atoms, 6 k-points) on 16 vCPUs (AMD EPYC), summing to 2.5 h.", "HSE06 single point (60 atoms, 12 k-points, cell with vacuum): 3.8 min on 16 vCPUs (AMD EPYC).", "Together these used 64 vCPU-hours.", "These runs were for 5 cuts of its faces together."]}}